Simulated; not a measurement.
{"formula": "RbBiSeS", "space_group": "R3m", "property": "relaxed structure and formation energy", "method": {"name": "r²SCAN+rVV10", "program": "dft"}, "notes": ["A learned potential took the relaxation's first steps, and DFT finished it. No distortion of lower symmetry was looked for, except any that an order of spins or orbitals brings, so the crystal may be unstable against one.", "The values with spin–orbit coupling rest on a further run, with no atom moved. All the others leave it out. In our tests on four compounds of Pb, formation energies lay 0.12 eV per atom below measured enthalpies on average without the coupling, and 0.03 below with it.", "The hull is built from a list of measured and predicted phases of these elements, in the same method. Most of those were relaxed by a learned potential and then loosely by DFT, which in a few left the potential's cell as it was.", "Without spin–orbit coupling, which lowers free atoms of Tl, Pb, Bi and Po, the cohesive energy is too high.", "The formation energy is relative to bcc Rb, rhombohedral Bi, trigonal Se and orthorhombic S₈.", "Our list of phases has no other structure of this formula, so none was compared.", "Without spin–orbit coupling, the gap in r²SCAN+rVV10 of a compound of Pb, Bi or Po can be far wider than the real one, as it is in PbTe and Bi₂Te₃.", "With spin–orbit coupling a gap in r²SCAN+rVV10 is usually too narrow, so it needn't be nearer the real one than the gap without."], "values": {"formation_energy_eV_per_atom": -0.922, "energy_above_hull_meV_per_atom": 3, "cohesive_energy_eV_per_atom": 3.21, "band_gap_eV": 1.58, "gap_is_direct": false, "least_direct_gap_eV": 1.95, "density_g_per_cm3": 5.62, "volume_Å3_per_atom": 29.95, "magnetic_order": "none", "formation_energy_with_spin_orbit_eV_per_atom": -0.84, "band_gap_with_spin_orbit_eV": 1.03, "least_direct_gap_with_spin_orbit_eV": 1.4, "dimensions_of_bonding": 3, "is_polar": true, "nearest_neighbours_Å": {"Bi–S": 2.87, "Bi–Se": 2.95, "Rb–S": 3.29}, "neighbours": {"Rb": "3 S at 3.29 Å and 3 Se at 3.41 Å [RbS₃Se₃ octahedron, angles 76 to 102°]", "Bi": "3 S at 2.87 Å and 3 Se at 2.95 Å [BiS₃Se₃ octahedron, angles 87 to 94°]", "Se": "3 Bi at 2.95 Å and 3 Rb at 3.41 Å", "S": "3 Bi at 2.87 Å and 3 Rb at 3.29 Å"}, "lowest_mixture_of_other_formulas": [{"formula": "RbBiS2", "space_group": "R-3m", "share_of_atoms": 0.5, "formation_energy_eV_per_atom": -0.934, "structure_is_from": "the Materials Project"}, {"formula": "RbBiSe2", "space_group": "R-3m", "share_of_atoms": 0.5, "formation_energy_eV_per_atom": -0.917, "structure_is_by_analogy": true}], "energy_above_that_mixture_meV_per_atom": 3}, "structure": {"cell": {"a": 4.206, "c": 23.455}, "sites": [["Rb", "3a", 0, 0, 0], ["Bi", "3a", 0, 0, 0.4933], ["Se", "3a", 0, 0, 0.2311], ["S", "3a", 0, 0, 0.7614]], "relaxed_in": "r²SCAN+rVV10", "before_relaxation": {"source": "a calculated one from the Open Quantum Materials Database", "space_group": "R3m", "cell": {"a": 4.261, "c": 23.647}, "sites": [["Rb", "3a", 0, 0, 0], ["Bi", "3a", 0, 0, 0.4932], ["Se", "3a", 0, 0, 0.2307], ["S", "3a", 0, 0, 0.7618]]}}, "notes_on_the_results": {"notes": ["Through its 3 Se and 3 S, Bi shares edges with 6 Bi. That count leaves out Rb.", "No moments survive from a start with parallel spins.", "The band gap is indirect, from a point near k = (0.19, 0.2, 1.44) to the zone-boundary point k = (0, 0, 1.5). The least direct gap lies at the zone-boundary point k = (0, 0, 1.5). Here k is in the reciprocal axes of the conventional cell."], "on_the_method": {"known_error": "On compounds with a large volume per atom in our tests, it missed measured formation enthalpies by 0.06 eV per atom and volumes by 1.7% on average. Its competing phases and elements may have used any of our builds. Put on one zero, their energies agreed within 0.13 meV per atom in nine of ten, but about one magnetic run in fifty ended in another state."}}, "run_times": {"relaxation_and_ground_state": ["The learned potential PET-MAD, first guess at the structure, which DFT may not use (4 atoms): 18 s on 4 vCPUs (Intel Xeon).", "r²SCAN+rVV10 single point, 3 runs (4 atoms): from 5 s (81 k-points, spin-polarised) to 6 s (50 k-points) on 4 vCPUs, summing to 17 s.", "r²SCAN+rVV10 relaxation (4 atoms, 81 k-points, 5 steps): 6 s on 4 vCPUs (Intel Xeon).", "r²SCAN+rVV10 single point with band energies, 3 runs (4 atoms, 100 k-points): from 6 s (bands at 37 k-points) to 14 s (bands at 15 k-points) on 4 vCPUs (Intel Xeon), summing to 33 s.", "r²SCAN+rVV10+SOC single point with band energies (4 atoms, 50 k-points, bands at 11 k-points): 23 s on 4 vCPUs (Intel Xeon).", "r²SCAN+rVV10+SOC single point with band energies (4 atoms, 50 k-points, with a search for the band edges over many further k-points): 10 s on 16 vCPUs (Intel Xeon).", "Together these used 9.1 vCPU-minutes."]}}